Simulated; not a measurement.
{"series": "Capture at the (+1/0) level of interstitials in germanium", "what_changes": "the atom that is put in", "about": "These values are gathered from the members' own records, and the series may have further members that aren't given here. A pair of members is compared in the methods that have both. The methods disagree on it if two put it in opposite orders, each by more than any stated margin, and it's otherwise too close to tell if one is within that margin. Signs are counted likewise. A percentage is null where the mean size is within the margin. Agreement between methods doesn't show that they're right.", "quantities": [{"quantity": "the level above the valence band, in eV", "methods_and_checks": ["DFT, in supercells of 120 to 224 sites, with the screened hybrid HSE06, r²SCAN with 1/ε∞ of exact exchange (DD-r²SCAN), the middle-range hybrid HISS and plain r²SCAN. Each has its own band edges and its own curves, along the line between the two charges' minima. A small v is a vacancy. HSE06's levels passed their lab check, missing 55 measured ones, mostly in Si, Ge and GaN, by 0.13 eV on average (10% of the gap), while HISS's and r²SCAN's failed it. HSE06's differences within a host missed by 0.14 eV, nearly their own mean size, its only three in oxides were about 0.4 eV too shallow, and no gate oxide or silicon nitride was checked."], "members": [{"member": "H_i", "note": "0 is never the stable charge.", "HSE06": 0.7, "DD-r²SCAN": 0.59, "HISS": 0.9}, {"member": "C_i", "note": "Its own record has further notes.", "HSE06": 0.3, "DD-r²SCAN": 0.3, "r²SCAN": 0.16}, {"member": "Zn_i", "HSE06": 0.44, "DD-r²SCAN": 0.36, "HISS": 0.65}]}, {"quantity": "the mean of the two charges' relaxation energies, in eV", "methods_and_checks": ["DFT, in supercells of 120 to 224 sites, with the screened hybrid HSE06, r²SCAN with 1/ε∞ of exact exchange (DD-r²SCAN), the middle-range hybrid HISS and plain r²SCAN. Each has its own band edges and its own curves, along the line between the two charges' minima. A small v is a vacancy. These missed their lab check: 20 in HSE06, mostly in GaN, were too large by 0.17 eV on average (53% of their mean), as an offset and not a factor, though changes within a host were good to 28%."], "members": [{"member": "H_i", "note": "0 is never the stable charge. HSE06's rests on an extended curve."}, {"member": "C_i", "note": "Its own record has further notes."}, {"member": "Zn_i"}]}, {"quantity": "the classical barrier to capturing a hole, in eV, where the level is in the gap and the curves give one under 2.5", "methods_and_checks": ["DFT, in supercells of 120 to 224 sites, with the screened hybrid HSE06, r²SCAN with 1/ε∞ of exact exchange (DD-r²SCAN), the middle-range hybrid HISS and plain r²SCAN. Each has its own band edges and its own curves, along the line between the two charges' minima. A small v is a vacancy. These missed their lab check: half of 16 in HSE06 were 0.12 to 2.3 eV where the measured activation energy is under 0.09, so a high one doesn't show that the real capture is slow."], "members": [{"member": "H_i", "note": "0 is never the stable charge. DD-r²SCAN's rests on an extended curve."}, {"member": "C_i", "note": "Its own record has further notes. HSE06's and DD-r²SCAN's rest on an extended curve.", "HSE06": 0.0, "DD-r²SCAN": 0.0, "r²SCAN": 0.0}, {"member": "Zn_i", "note": "HSE06's is over 2.5."}]}]}